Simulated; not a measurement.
{"formula": "ZrVO4", "space_group": "P2_1/c", "property": "electronic permittivity and Born charges", "method": {"name": "HSE06 perturbation theory, with the ions held, on the structure from r²SCAN+U (U = 1 eV on V), in its magnetic order", "program": "dft", "known_error": "In our tests of HSE06 on 15 magnetic insulators, beside four in which it gave no value or didn't finish, the electronic permittivity was typically 6% from the measured one, and no crystal's mean error was much over 10%, except in two compounds of Eu, whose values were 20 and 51% too high."}, "notes": ["The indices and the reflectance, at normal incidence, hold well below the gap and above the vibrations, and the polarisability is by Clausius and Mossotti's relation. A single permittivity is a mean over directions, and the single index and the reflectance follow from the mean electronic permittivity. The principal indices are listed lowest first, and the birefringence is their spread.", "Tensors have x along a and y in the plane of a and b, and a Born tensor is that of the atom at its site's listed position, with a row for each direction of the field. An element's sites are numbered in the structure's order.", "The remaining notes are on the crystal's structure and ground state.", "r²SCAN+U can choose the wrong magnetic order, or give one to a crystal that really has none.", "A U can give moments to a compound with one d electron that really has none, as it does the metal SrVO₃, and VO₂, whose ions really pair."], "caution": "Some of these results are doubtful; see the notes after them.", "structure": {"cell": {"a": 5.568, "b": 4.684, "c": 5.591, "beta": 111.69}, "sites": [["Zr", "2a", 0, 0, 0], ["V", "2d", 0.5, 0, 0.5], ["O", "4e", 0.1617, 0.1743, 0.3641], ["O", "4e", 0.3677, 0.7141, 0.66]], "relaxed_in": "r²SCAN+U (U = 1 eV on V)", "starting_structure": "a calculated one from the Alexandria database"}, "values": {"electronic_permittivity": 5.79, "refractive_index": 2.41, "principal_refractive_indices": [2.364, 2.417, 2.439], "birefringence": 0.074, "reflectance_below_the_gap": 0.171, "electronic_polarisability_Å3_per_formula_unit": 9.95, "electronic_permittivity_tensor": [[5.65, 0, -0.13], [0, 5.84, 0], [-0.13, 0, 5.89]], "born_charges_e": [{"site": "Zr", "mean": 6.11, "tensor": [[6.3, 0.88, 0.8], [0.28, 5.97, -0.82], [0.28, -0.01, 6.05]]}, {"site": "V", "mean": 6.34, "tensor": [[6.03, 0.91, -0.74], [1.39, 6.57, -0.41], [-0.44, -1.25, 6.44]]}, {"site": "O1", "mean": -3.01, "tensor": [[-3.23, 1.32, -0.36], [1.23, -2.85, -0.66], [-0.39, -0.55, -2.95]]}, {"site": "O2", "mean": -3.21, "tensor": [[-2.94, -1.5, 0.32], [-1.66, -3.41, 1.18], [0.47, 1.42, -3.29]]}]}, "ground_state": {"method": "r²SCAN+U", "program": "dft", "energy_above_hull_meV_per_atom": 92, "magnetic_order": "antiferromagnetic"}, "notes_on_the_results": {"notes": ["Where the gap without exact exchange is narrow or closed, as it is here, HSE06's electronic permittivity can be far off.", "The structure's stability wasn't tested in HSE06. In r²SCAN+U a vibration at Γ is imaginary, at 212i cm⁻¹.", "The remaining notes are on the crystal's structure and ground state.", "Another structure of this formula, one from Alexandria in space group P2/c, lies 86 meV per atom below the crystal."]}, "run_times": {"this_property": ["HSE06 single point (24 atoms, 36 k-points, spin-polarised): 9.8 min on 16 vCPUs (Intel Xeon).", "HSE06 DFPT permittivity and Born charges with their ground state (24 atoms, 36 k-points, further k-points of its own for the field's response, spin-polarised): 15 min on 32 vCPUs (Intel Xeon).", "Together these used 11 vCPU-hours."]}}